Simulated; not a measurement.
{"formula": "Na2Tl2B10O17", "space_group": "C2/c", "property": "spin–orbit splittings at the band edges", "method": {"name": "r²SCAN with spin–orbit coupling", "program": "dft", "known_error": "In our tests on 11 semiconductors with no atom heavier than tellurium, r²SCAN's split-off energies were typically 5% under the measured ones (in Carrier and Wei, arXiv:cond-mat/0403409), while its gaps are usually too narrow, and its spin splittings have had only one test against measurement (Sakano et al., arXiv:1205.3005)."}, "notes": ["The bands, and so the gap, were made self-consistent with spin–orbit coupling, with no atom moved.", "The crystal has an inversion, which with time reversal keeps every level twofold, so no band's spins are split.", "Coordinates of k are in the reciprocal axes of the conventional cell.", "The remaining notes are on the crystal's structure and ground state.", "The gap in r²SCAN is typically 20 to 30% too narrow, by our tests.", "With spin–orbit coupling a gap in r²SCAN is usually too narrow, so it needn't be nearer the real one than the gap without."], "caution": "The crystal's structure or ground state is in some doubt; see the notes after the results.", "structure": {"cell": {"a": 21.852, "b": 6.469, "c": 10.936, "beta": 105.78}, "sites": [["Na", "8f", 0.2335, 0.0451, 0.1851], ["Tl", "8f", 0.0711, 0.1885, 0.0779], ["B", "8f", 0.0553, 0.3146, 0.7365], ["B", "8f", 0.1443, 0.3308, 0.6389], ["B", "8f", 0.1547, 0.1322, 0.8449], ["B", "8f", 0.1648, 0.2313, 0.4315], ["B", "8f", 0.1832, 0.4175, 0.0044], ["O", "4e", 0, 0.5991, 0.25], ["O", "8f", 0.0795, 0.3866, 0.6427], ["O", "8f", 0.0851, 0.1656, 0.8198], ["O", "8f", 0.1404, 0.1891, 0.5302], ["O", "8f", 0.1688, 0.0906, 0.3421], ["O", "8f", 0.1753, 0.4709, 0.1197], ["O", "8f", 0.1808, 0.2314, 0.7526], ["O", "8f", 0.1834, 0.213, 0.9758], ["O", "8f", 0.1872, 0.43, 0.4177]], "relaxed_in": "r²SCAN", "starting_structure": "a measured one from the Crystallography Open Database"}, "values": {"r²SCAN_gap_without_the_coupling_eV": 4.69, "r²SCAN_gap_with_the_coupling_eV": 4.34, "valence_top_at": "zone-boundary point k = (1, 0, 0)", "conduction_bottom_at": "near k = (0.08, 0.5, 0.08)", "valence_spin_splitting_meV": 0, "valence_spin_splitting_coefficient_α_eV_Å": 0, "conduction_spin_splitting_meV": 0, "conduction_spin_splitting_coefficient_α_eV_Å": 0}, "ground_state": {"method": "r²SCAN", "program": "dft", "energy_above_hull_meV_per_atom": 0, "magnetic_order": "none"}, "notes_on_the_results": {"notes": ["Without the coupling, neither edge is a threefold level that lies clear of the other bands, so no split-off energy is given.", "The remaining notes are on the crystal's structure and ground state.", "The ground state's band edges weren't searched for again with spin–orbit coupling, so its gap with that may be too wide."]}, "run_times": {"this_property": ["r²SCAN+SOC single point with band energies (62 atoms, 16 k-points, with a search for the band edges over many further k-points): 67 s on 16 vCPUs (AMD EPYC)."]}}